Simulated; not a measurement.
{"formula": "Ba2OSe", "space_group": "Pnma", "property": "phonon spectrum", "method": {"name": "harmonic phonons by finite displacements in r²SCAN+rVV10", "program": "The DFT code for the forces and phonopy 4.13 for the interpolation, with our own scripts for the force constants and sums", "known_error": "In our tests of r²SCAN on insulators without moments, the highest optical frequency at Γ, without any longitudinal shift, was typically 1.3% from the measured one (91 crystals) and the entropy at 298 K 1.2% (62), with nine in ten within about 6 and 4%, but one soft polar mode was 30% too low."}, "notes": ["The force constants are from frozen waves at 8 distinct wavevectors, on a superlattice that is at least 8 Å across.", "The LO–TO splitting is from Born charges and ε∞ found by perturbation theory with r²SCAN.", "The optical frequencies at Γ are without the shift of the longitudinal modes.", "The sums over the modes are given whether or not the crystal survives to each temperature, and leave out anharmonicity and thermal expansion.", "An instability between the calculated wavevectors could be missed, as could a weak one to a uniform strain.", "The Debye temperature is that of a Debye spectrum with the same mean frequency, and can lie far from the usual one, which rests on the sound waves.", "The dispersion's lines are in the reciprocal axes of the conventional cell, and run from Γ up to the wave that doubles the primitive cell. A point with * is interpolated, which is least sure for the lowest branches, and can make a real mode imaginary. At ζ = 0 the longitudinal modes have their shift for that direction. On a superlattice under 10 Å across, a low mode with * can be off by half or more, as one was in our test of HfVGe.", "Wavevectors q are in the reciprocal axes of the conventional cell.", "The remaining notes are on the crystal's structure and ground state.", "The gap in r²SCAN+rVV10 is typically 20 to 30% too narrow, by our tests."], "caution": "Some of these results are doubtful; see the notes after them.", "structure": {"cell": {"a": 6.814, "b": 4.415, "c": 16.91}, "sites": [["Ba", "4c", 0.1522, 0.25, 0.1927], ["Ba", "4c", 0.2626, 0.25, 0.9195], ["O", "4c", 0.2923, 0.25, 0.3306], ["Se", "4c", 0.2459, 0.25, 0.5691]], "relaxed_in": "r²SCAN+rVV10", "starting_structure": "a calculated one from the Open Quantum Materials Database"}, "values": {"has_imaginary_modes": null, "highest_frequency_cm-1": 414, "optical_frequencies_at_gamma_cm-1": [8, 34, 34, 43, 44, 50, 59, 61, 62, 65, 68, 74, 74, 84, 85, 95, 97, 98, 103, 106, 110, 113, 113, 134, 134, 136, 138, 138, 142, 147, 149, 150, 153, 155, 156, 160, 178, 262, 263, 293, 303, 326, 341, 357, 410], "highest_longitudinal_frequency_at_gamma_cm-1": 414, "frequencies_at_zone_boundary_cm-1": {"q = (0, 0, 1/2)": [4, 4, 17, 17, 37, 37, 46, 46, 51, 51, 59, 59, 59, 59, 71, 71, 90, 90, 98, 98, 102, 102, 106, 106, 115, 115, 136, 136, 136, 136, 140, 140, 151, 151, 153, 153, 155, 155, 175, 175, 262, 262, 307, 307, 335, 335, 412, 412], "q = (1/2, 0, 0)": [28, 28, 28, 28, 36, 36, 45, 45, 56, 56, 57, 57, 70, 70, 72, 72, 76, 76, 93, 93, 101, 101, 105, 105, 127, 127, 131, 131, 137, 137, 140, 140, 152, 152, 155, 155, 156, 156, 161, 161, 289, 289, 299, 299, 367, 367, 384, 384], "q = (1/2, 0, 1/2)": [28, 28, 33, 33, 36, 36, 44, 44, 54, 54, 58, 58, 70, 70, 70, 70, 81, 81, 88, 88, 98, 98, 111, 111, 127, 127, 133, 133, 138, 138, 139, 139, 153, 153, 154, 154, 154, 154, 161, 161, 293, 293, 293, 293, 373, 373, 381, 381], "q = (1/2, 1/2, 0)": [48, 48, 48, 48, 59, 59, 59, 59, 72, 72, 72, 72, 84, 84, 84, 84, 89, 89, 89, 89, 105, 105, 105, 105, 117, 117, 117, 117, 148, 148, 148, 148, 150, 150, 150, 150, 251, 251, 251, 251, 261, 261, 261, 261, 338, 338, 338, 338], "q = (1/2, 1/2, 1/2)": [48, 48, 48, 48, 59, 59, 59, 59, 72, 72, 72, 72, 85, 85, 85, 85, 89, 89, 89, 89, 104, 104, 104, 104, 116, 116, 116, 116, 148, 148, 148, 148, 150, 150, 150, 150, 251, 251, 251, 251, 261, 261, 261, 261, 338, 338, 338, 338], "q = (0, 1/2, 1/2)": [52, 52, 52, 52, 57, 57, 57, 57, 65, 65, 66, 66, 82, 82, 90, 90, 92, 92, 99, 99, 102, 102, 103, 103, 112, 112, 114, 114, 146, 146, 147, 147, 149, 149, 157, 157, 253, 253, 257, 257, 258, 258, 261, 261, 300, 300, 341, 341], "q = (0, 1/2, 0)": [53, 53, 54, 54, 55, 55, 59, 59, 60, 60, 68, 68, 85, 85, 88, 88, 93, 93, 99, 99, 102, 102, 103, 103, 112, 112, 115, 115, 146, 146, 147, 147, 150, 150, 157, 157, 253, 253, 258, 258, 258, 258, 261, 261, 300, 300, 341, 341]}, "dispersion_cm-1": {"(ζ, 0, 0)": {"ζ = 0": [0, 0, 0, 8, 34, 34, 43, 44, 50, 59, 61, 62, 66, 68, 73, 74, 84, 85, 97, 98, 101, 103, 106, 110, 113, 128, 134, 134, 136, 138, 138, 142, 147, 149, 150, 153, 155, 156, 160, 178, 262, 293, 303, 320, 326, 357, 367, 410], "ζ = 1/4*": [17, 19, 20, 23, 28, 42, 43, 46, 50, 57, 58, 60, 68, 73, 75, 76, 81, 83, 85, 97, 97, 103, 106, 110, 123, 127, 130, 133, 135, 138, 139, 141, 149, 150, 154, 154, 155, 156, 159, 167, 273, 296, 299, 306, 355, 362, 372, 398], "ζ = 1/2": [28, 28, 28, 28, 36, 36, 45, 45, 56, 56, 57, 57, 70, 70, 72, 72, 76, 76, 93, 93, 101, 101, 105, 105, 127, 127, 131, 131, 137, 137, 140, 140, 152, 152, 155, 155, 156, 156, 161, 161, 289, 289, 299, 299, 367, 367, 384, 384]}, "(0, ζ, 0)": {"ζ = 0": [0, 0, 0, 8, 34, 34, 43, 44, 50, 59, 61, 62, 65, 68, 73, 77, 84, 85, 95, 97, 98, 103, 106, 110, 113, 113, 134, 134, 136, 138, 138, 142, 147, 150, 153, 155, 156, 160, 178, 258, 262, 263, 293, 303, 326, 341, 357, 410], "ζ = 1/4*": [33, 34, 40, 42, 45, 47, 56, 58, 61, 62, 64, 65, 85, 85, 88, 88, 90, 92, 95, 95, 96, 100, 101, 104, 110, 111, 124, 124, 143, 144, 147, 147, 148, 153, 153, 154, 209, 212, 222, 258, 262, 263, 277, 283, 311, 320, 347, 365], "ζ = 1/2": [53, 53, 54, 54, 55, 55, 59, 59, 60, 60, 68, 68, 85, 85, 88, 88, 93, 93, 99, 99, 102, 102, 103, 103, 112, 112, 115, 115, 146, 146, 147, 147, 150, 150, 157, 157, 253, 253, 258, 258, 258, 258, 261, 261, 300, 300, 341, 341]}, "(0, 0, ζ)": {"ζ = 0": [0, 0, 0, 8, 34, 35, 43, 44, 50, 59, 61, 62, 65, 68, 73, 74, 84, 85, 95, 97, 98, 103, 106, 113, 113, 114, 134, 136, 136, 138, 138, 142, 149, 150, 153, 155, 156, 160, 169, 178, 262, 263, 303, 313, 326, 341, 410, 414], "ζ = 1/4*": [2, 7, 9, 19, 26, 42, 44, 48, 49, 54, 59, 59, 60, 69, 70, 73, 85, 92, 95, 99, 99, 103, 104, 111, 113, 115, 135, 136, 136, 137, 139, 141, 150, 151, 153, 155, 156, 157, 171, 177, 262, 263, 304, 310, 329, 339, 411, 414], "ζ = 1/2": [4, 4, 17, 17, 37, 37, 46, 46, 51, 51, 59, 59, 59, 59, 71, 71, 90, 90, 98, 98, 102, 102, 106, 106, 115, 115, 136, 136, 136, 136, 140, 140, 151, 151, 153, 153, 155, 155, 175, 175, 262, 262, 307, 307, 335, 335, 412, 412]}}, "density_of_states": {"bin_width_cm-1": 25, "percent_of_modes": [2, 9, 16, 16, 14, 12, 8, 1, 2, 2, 6, 3, 2, 3, 3, 1, 0]}, "mean_frequency_cm-1": 140, "mean_frequency_by_element_cm-1": {"Ba": 92, "O": 264, "Se": 111}, "debye_temperature_of_the_mean_frequency_K": 268, "widest_gap_cm-1": 0, "zero_point_energy_meV_per_atom": 26.0, "vibrational_free_energy_meV_per_atom": {"50 K": 25, "100 K": 18, "200 K": -8, "298 K": -45, "600 K": -202, "1000 K": -470}, "vibrational_entropy_J_per_K_mol_atoms": {"50 K": 7.3, "100 K": 17.4, "200 K": 31.6, "298 K": 40.8, "600 K": 57.8, "1000 K": 70.4}, "isochoric_heat_capacity_J_per_K_mol_atoms": {"50 K": 11.1, "100 K": 17.9, "200 K": 22.4, "298 K": 23.7, "600 K": 24.6, "1000 K": 24.8}, "isochoric_specific_heat_at_298_K_J_per_g_K": 0.256, "mean_on_site_force_constant_N_per_m": {"Ba": 88, "O": 72, "Se": 66}, "rms_displacement_along_one_axis_at_298_K_Å": null, "rms_displacement_along_one_axis_at_0_K_Å": null, "rms_displacement_by_axis_at_298_K_Å": null}, "ground_state": {"method": "r²SCAN+rVV10", "program": "dft", "energy_above_hull_meV_per_atom": 143, "magnetic_order": "none"}, "notes_on_the_results": {"notes": ["The mode of 4 cm⁻¹ at q = (0, 0, 1/2) is within the calculation's noise of zero, and so might be imaginary.", "The zone's boundary is listed only where a wave doubles the cell. The softest mode there has 72% of its kinetic energy on Ba and 24% on Se, and moves the atoms mostly along b.", "The spectrum has no gap wider than 6 cm⁻¹.", "A mode at Γ or on the zone's boundary is too soft, beside the calculation's noise, to be sure of its frequency or that it's real, so the displacements are unsettled and may be far off, and the sums at 50 to 200 K are less sure than the rest.", "The remaining notes are on the crystal's structure and ground state.", "Another structure of this formula, one built by analogy with a form of Ba₂OTe, in space group P4/nmm, lies 114 meV per atom below the crystal."]}, "run_times": {"this_property": ["r²SCAN+rVV10 single point (16 atoms, 64 k-points): 23 s on 4 vCPUs (AMD EPYC).", "r²SCAN+rVV10 single point, 65 runs: from 9 s (16 atoms, 64 k-points) to 1.8 min (32 atoms, 32 k-points) on 16 vCPUs, summing to 27 min.", "r²SCAN DFPT permittivity and Born charges with their ground state (16 atoms, 30 k-points, further k-points of its own for the field's response): 27 s on 16 vCPUs (AMD EPYC).", "phonopy, phonon spectrum and thermal properties from given force constants (16 atoms): 2 s on 4 vCPUs (AMD EPYC).", "phonopy, phonon density of states from given force constants (16 atoms): 1 s on 4 vCPUs (AMD EPYC).", "phonopy, phonon dispersion from given force constants (16 atoms): 1 s on 4 vCPUs (AMD EPYC).", "Together these used 7.5 vCPU-hours."]}}